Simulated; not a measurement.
{"formula": "C8H10Br2Cl4N6O2Pd", "space_group": "P-1", "property": "relaxed structure and formation energy", "method": {"name": "r²SCAN+rVV10", "program": "dft", "known_error": "On molecular and organic crystals with hydrogen in our tests, none with a Hubbard U, it put 14 formation energies 0.1 eV per atom below their measured enthalpies, and made volumes 5% too small, on average. Its competing phases and elements may have used any of our builds. Put on one zero, their energies agreed within 0.13 meV per atom in nine of ten, but about one magnetic run in fifty ended in another state."}, "notes": ["The hull is built from a list of measured and predicted phases of these elements, in the same method. Most of those were relaxed by a learned potential and then loosely by DFT, which in a few left the potential's cell as it was.", "In our tests the cohesive energies of 22 transition metals missed by 0.4 eV per atom on average, and a compound carries its elements' errors in proportion.", "The formation energy leaves out zero-point energy, which matters with so much hydrogen, and in our tests those of compounds rich in N–H bonds lay 0.06 to 0.19 eV per atom below their measured enthalpies.", "The cohesive energy is relative to free atoms, and not to free molecules.", "An organic compound can lie far above the hull and still keep, since its bonds change only over high barriers.", "The groups are judged by their atoms' distances, and leave out bonds to metals.", "A label such as C1 counts that element's sites, in the structure's order.", "Our list of phases has no other structure of this formula, so none was compared.", "In a crystal of molecules, the gap in r²SCAN+rVV10 was typically 35 to 45% narrower than by G₀W₀ in our tests."], "values": {"formation_energy_eV_per_atom": -0.395, "energy_above_hull_meV_per_atom": 129, "cohesive_energy_eV_per_atom": 4.4, "band_gap_eV": 2.2, "gap_is_direct": false, "least_direct_gap_eV": 2.23, "density_g_per_cm3": 2.41, "volume_Å3_per_atom": 13.15, "magnetic_order": "none", "covalent_groups_of_non_metals_per_formula_unit": {"C4H5BrN3O": 2}, "dimensions_of_bonding": 0, "is_polar": false, "nearest_neighbours_Å": {"N–H": 1.02, "C–H": 1.08, "C–O": 1.21, "C–N": 1.32, "C–C": 1.36, "C–Br": 1.88, "H–Cl": 2.26, "Pd–Cl": 2.31}, "neighbours": {"Pd": "4 Cl at 2.31 Å [PdCl₄ square]", "C1": "1 O at 1.21 Å and 2 N at 1.38 Å", "C2": "2 N at 1.32 and 1.35 Å and 1 C at 1.42 Å", "C3": "2 C at 1.36 and 1.42 Å (118° apart) and 1 Br at 1.88 Å", "C4": "1 H at 1.08 Å, 1 N at 1.35 Å and 1 C at 1.36 Å (N–C–C 121°)", "O": "1 C at 1.21 Å", "N1": "2 H at 1.02 Å (119° apart) and 1 C at 1.32 Å", "N2 and N3": "1 H at 1.02 to 1.03 Å and 2 C at 1.35 to 1.38 Å (C–N–C 124 to 126°)", "H1, H2, H3 and H4": "1 N at 1.02 to 1.03 Å, facing 1 Cl at 2.26 to 2.36 Å (N–H···Cl 146 to 164°)", "H5": "1 C at 1.08 Å", "Br": "1 C at 1.88 Å", "Cl1": "1 H at 2.26 Å (bonded to another atom) and 1 Pd at 2.31 Å", "Cl2": "1 Pd at 2.31 Å"}, "lowest_mixture_of_other_formulas": [{"formula": "(NH4)2PdCl6", "space_group": "P2_1/c", "share_of_atoms": 0.215, "formation_energy_eV_per_atom": -0.724, "structure_is_from": "the Materials Project"}, {"formula": "C", "share_of_atoms": 0.212}, {"formula": "(NH4)2PdBr6", "space_group": "P2_1/c", "share_of_atoms": 0.172, "formation_energy_eV_per_atom": -0.541, "structure_is_by_analogy": true}, {"formula": "(NH4)2PdCl4", "space_group": "P422", "share_of_atoms": 0.114, "formation_energy_eV_per_atom": -0.715, "structure_is_from": "our own calculations"}, {"formula": "N2", "space_group": "P4_2/mnm", "share_of_atoms": 0.106, "formation_energy_eV_per_atom": -0.047, "structure_is_from": "the Materials Project"}, {"formula": "CO2", "space_group": "Pa-3", "share_of_atoms": 0.091, "formation_energy_eV_per_atom": -1.384, "structure_is_from": "the Materials Project"}, {"formula": "NH4Cl", "space_group": "P-43m", "share_of_atoms": 0.091, "formation_energy_eV_per_atom": -0.706, "structure_is_from": "the Materials Project"}], "energy_above_that_mixture_meV_per_atom": 129}, "measured": ["Measured at 295 K: a = 6.622 Å, b = 8.650 Å, c = 9.146 Å, α = 70.97°, β = 71.05° and γ = 70.95° (Casellato et al., Acta Crystallographica C, 1993; COD 2001705). The relaxed volume is 4.4% smaller. In the measured cell, the relaxed fractional coordinates put every atom but H within 0.08 Å of its measured place, and every H within 0.34 Å. A measured place of H is often rough, above all where it was found with X-rays, which hardly see H and put it too near the atom that it is bonded to.", "Measured: volume 13.76 Å³/atom (295 K, diffraction)."], "structure": {"cell": {"a": 6.428, "b": 8.611, "c": 9.075, "alpha": 70.93, "beta": 71.42, "gamma": 70.11}, "sites": [["Pd", "1a", 0, 0, 0], ["C", "2i", 0.2457, 0.0559, 0.3965], ["C", "2i", 0.2484, 0.3365, 0.2168], ["C", "2i", 0.266, 0.3919, 0.3423], ["C", "2i", 0.2689, 0.2802, 0.4881], ["O", "2i", 0.2412, 0.9102, 0.4184], ["N", "2i", 0.2366, 0.4335, 0.0722], ["N", "2i", 0.2437, 0.1725, 0.2501], ["N", "2i", 0.2559, 0.1201, 0.5139], ["H", "2i", 0.2312, 0.3822, 0.9876], ["H", "2i", 0.2396, 0.1282, 0.1597], ["H", "2i", 0.2467, 0.0394, 0.6262], ["H", "2i", 0.2389, 0.5576, 0.0411], ["H", "2i", 0.2827, 0.3121, 0.5899], ["Br", "2i", 0.2932, 0.6119, 0.3072], ["Cl", "2i", 0.21, 0.8141, 0.8387], ["Cl", "2i", 0.2697, 0.154, 0.8872]], "relaxed_in": "r²SCAN+rVV10", "before_relaxation": {"source": "a measured one from the Crystallography Open Database", "space_group": "P-1", "cell": {"a": 6.622, "b": 8.65, "c": 9.146, "alpha": 70.97, "beta": 71.05, "gamma": 70.95}, "sites": [["Pd", "1a", 0, 0, 0], ["C", "2i", 0.2453, 0.057, 0.3941], ["C", "2i", 0.2489, 0.337, 0.2174], ["C", "2i", 0.2686, 0.3896, 0.3427], ["C", "2i", 0.2725, 0.2776, 0.4853], ["O", "2i", 0.239, 0.9138, 0.414], ["N", "2i", 0.2375, 0.434, 0.0752], ["N", "2i", 0.2416, 0.1744, 0.2501], ["N", "2i", 0.2567, 0.1183, 0.5107], ["H", "2i", 0.22, 0.382, 0.995], ["H", "2i", 0.23, 0.136, 0.173], ["H", "2i", 0.25, 0.047, 0.61], ["H", "2i", 0.25, 0.528, 0.074], ["H", "2i", 0.31, 0.3, 0.562], ["Br", "2i", 0.2945, 0.6082, 0.3092], ["Cl", "2i", 0.2099, 0.8167, 0.8415], ["Cl", "2i", 0.258, 0.1579, 0.8892]]}}, "notes_on_the_results": {"notes": ["DFT reaches this structure both by itself and after a learned potential has taken the relaxation's first steps. No distortion of lower symmetry was looked for, except any that an order of spins or orbitals brings, so the crystal may be unstable against one.", "The strongest bonds, judged by their lengths, form separate C₄H₅ON₃Br and PdCl₄ groups, and the shortest contact between those is H–Cl at 2.26 Å. Between atoms other than H it is O–Br at 2.94 Å.", "The formation energy is relative to fcc Pd (ferromagnetic in r²SCAN+rVV10, unlike the real metal; the moments lower that metal by about 10 meV per Pd atom), graphite, O₂ molecules, N₂ molecules, H₂ molecules, solid Br₂ and Cl₂ molecules.", "No moments survive from a start with parallel spins.", "The band gap is indirect, from the zone-boundary point k = (0.5, 0, 0) to a point near k = (0.27, 0.51, −0.01). The least direct gap lies at a point near k = (0.48, 0.63, 0.31). Here k is in the reciprocal axes of the conventional cell."]}, "run_times": {"relaxation_and_ground_state": ["The learned potential PET-MAD, first guess at the structure, which DFT may not use (33 atoms): 34 s on 4 vCPUs (AMD EPYC).", "r²SCAN+rVV10 single point, 2 runs (33 atoms, 24 k-points, spin-polarised): 12 to 18 s each on 16 vCPUs (Intel Xeon).", "r²SCAN+rVV10 relaxation, 5 runs (33 atoms): from 10 s (24 k-points, 2 steps) to 32 s (100 k-points, 2 steps) on 16 vCPUs, summing to 1.8 min.", "r²SCAN+rVV10 single point with band energies, 3 runs (33 atoms, 24 k-points): from 8 s (bands at 30 k-points) to 20 s (bands at 83 k-points) on 16 vCPUs, summing to 46 s.", "Together these used 51 vCPU-minutes."]}}